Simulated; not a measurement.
{"formula": "Ba3Pt4In4", "space_group": "Immm", "property": "surface energy and work function", "of": {"face": "(0 1 1)", "termination": "Ba, with In at 0.11 Å and Pt at 0.83 Å beneath it as cut"}, "method": {"name": "r²SCAN on a slab", "program": "dft", "known_error": "In our r²SCAN tests, work functions were 0.2 eV too low on average and up to 0.7 (37 faces of 16 crystals), and five elements' mean surface energies within 21% of measurement; compounds' are untested."}, "notes": ["The surface stress is rough: in our test on one face of a metal, it went from 0.8 to 1.9 N/m with the mesh and the thickness.", "The slab is bare and stoichiometric. A learned potential (PET-OMat) chose its cut and starting positions, from which r²SCAN relaxed it. A reconstruction may have been missed, and no other thickness was tried.", "The values leave out spin–orbit coupling."], "values": {"surface_energy_J_per_m2": 0.62, "work_function_eV": 2.45, "tensile_surface_stress_averaged_over_directions_N_per_m": 1.5, "outer_atoms_move_out_from_slab_middle_A": {"Ba": 0.05}}, "structure": {"cell": {"a": 4.406, "b": 8.269, "c": 15.303}, "sites": [["Ba", "2a", 0, 0, 0], ["Ba", "4j", 0.5, 0, 0.3872], ["Pt", "4h", 0, 0.227, 0.5], ["Pt", "4i", 0, 0, 0.2234], ["In", "8l", 0, 0.3058, 0.3226]], "relaxed_in": "r²SCAN", "starting_structure": "a calculated one from the Open Quantum Materials Database", "slab": {"atoms": 22, "thickness_A": 14.5, "surface_cell": {"a": 4.41, "b": 8.97, "gamma": 75.8}}}, "ground_state": {"method": "r²SCAN", "program": "dft", "energy_above_hull_meV_per_atom": 0, "magnetic_order": "none"}, "notes_on_the_results": {"notes": ["The cut breaks 10.4 Ba–In (3.50 Å), 10.4 Ba–Pt (3.37 Å), 5.2 In–In (3.26 Å), 5.2 Pt–In (2.95 Å) and 2.6 Ba–Ba (3.45 Å) bonds per nm², for the two new faces together."]}, "run_times": {"this_property": ["The learned potential PET-OMat, first guess at the structure, which DFT may not use (11 atoms): 8 s on 4 vCPUs (AMD EPYC).", "The learned potential PET-OMat, screening and relaxations of candidate slabs, 3 runs (at most 112 atoms): from 35 s (1 face) to 7.4 min (13 faces) on 16 vCPUs (AMD EPYC), summing to 8.7 min.", "r²SCAN relaxation in a fixed cell, 4 runs (cell with vacuum): from 63 s (22 atoms, 45 k-points, 5 steps) to 2.6 min (44 atoms, 27 k-points, 6 steps) on 16 vCPUs (Intel Xeon), summing to 6.8 min.", "r²SCAN single point, 8 runs: from 35 s (22 atoms, 91 k-points, cell with vacuum) to 2.8 min (22 atoms, 468 k-points) on 16 vCPUs (Intel Xeon), summing to 13 min.", "Together these used 7.6 vCPU-hours.", "These runs were for 4 cuts of its faces together."]}}